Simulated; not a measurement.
{"material": "amorphous SiO₂/largely crystalline HfO₂ with an oxide layer of 75% Ge and 25% Sr", "family": "dipole layers between amorphous silica and largely crystalline hafnia", "design": {"dopant": "Ge", "codopant": "Sr", "share": 25}, "added_cations_1e14_per_cm2": {"Ge": 5.44, "Sr": 1.81}, "method": "Learned potentials made this structure. NEP89 quenched the two films, and PET-MAD relaxed them, and then, with every mass set to 25 u, melted the middle of the stack at 5000 K, held it at 3200 K for 4.5 ps, cooled it to 1400 K in 9 ps and then to 100 K, and relaxed it. r²SCAN at 500 eV (PAW, Γ point, dipole correction) then relaxed it for up to 12 steps, towards 0.12 eV/Å. Atoms tagged 0 stayed where the potentials put them, and those tagged 2 moved as one body. The undoped stacks' and crystalline oxides' values were calculated beforehand in the DFT code, with the same PAW files. A threshold shift is the vacuum step of a blank, which is the same stack with a layer of HfO₂, less this stack's.", "check_against_measurements": "This method missed its check: for six elements, differences between mean shifts were 0.32 V off, where 0.25 was allowed and predicting no change gives 0.44. That supports a large change's direction, and not its size. The other quantities are unchecked. No measured shift was compared for Ge. Measured with Sr alone, in other stacks: the most negative of five caps of unknown dose (Kirsch et al., Applied Physics Letters, 2008), whose shifts were 0.25 to 0.6 V in size (Sivasubramani et al., VLSI Symposium 2007).", "limits": "There is no silicon channel, gate metal or fixed charge, and the layer was put at the interface by hand. The potentials have no explicit long-range electrostatics. PET-MAD's energies favour large dipoles more than r²SCAN's do, so it probably exaggerates differences between layers. The slab's free faces can set its gap. The melt's height is fixed by an assumed volume for each oxide, which the added thickness mostly repeats.", "note": "This is one small glass. Its step scatters from glass to glass by 0.6 to 1.2 V, depending on the layer, so only the mean of many is a prediction. A state's shares are as the DFT code divides it among the atoms, and another division would give other shares.", "zero_of_the_shifts": "The blank only adds HfO₂ to HfO₂, which should shift nothing, yet its vacuum step lies 0.26 ± 0.05 V from that of the stack with no layer, for an unknown cause. So the zero of these shifts is unsure by about that much, and those from the blank were mostly more negative than the measured ones.", "threshold_shift_of_all_cells_V": {"mean": -0.5, "standard_error": 0.07, "cells": 128, "mean_from_the_stack_with_no_layer": -0.235}, "r2SCAN": {"vacuum_step_hafnia_less_silica_eV": -1.237, "slab_gap_eV": 3.382, "highest_filled_state_shares": {"Si": 0.0, "O": 0.96, "Hf": 0.04, "Sr": 0.0, "Ge": 0.0}, "lowest_empty_state_shares": {"Si": 0.03, "O": 0.59, "Hf": 0.16, "Sr": 0.01, "Ge": 0.22}, "threshold_shift_V": -1.165, "largest_force_left_eV_per_angstrom": 0.119, "dopants": {"Ge": {"effective_coordination_number": 3.96, "oxygen_bond_angstrom": 1.751, "share_of_its_oxygens_on_Si": 0.25, "share_of_its_oxygens_on_Hf": 0.6}, "Sr": {"effective_coordination_number": 4.89, "oxygen_bond_angstrom": 2.521, "share_of_its_oxygens_on_Si": 0.7, "share_of_its_oxygens_on_Hf": 0.5}}, "Si_O_Si_bridges": 42, "oxygens_on_one_Si": 12, "O_O_bonds": 0}, "structure_from_the_learned_potentials": {"cell_angstrom": [10.5, 10.5, 29.0], "elements": "Si O O O O O Si Si Si O O Si O O O O Si O Si O O Si Si O O O Si O O Si O O Si Si O Si O Si O O Si Si Si O O O O O Si O O O O O O O O O Si O O O Si O Si O Si O O O Si O Hf Hf Hf O O O O O O O O O O O O Hf Hf Hf O O Hf Hf Hf O Hf Hf O Hf Hf O O O O O Hf O O O Hf Hf O Hf O O O Hf O Hf O O O O O O O O Hf O O O O O O Hf Hf Hf O Hf O O O O Sr O O O Ge Ge Ge O O O Ge O O O O O Ge Sr O O Ge O", "tags": "1110001011101001010110000001010001111000110010010101001010110110100101012222112221122111111211222121212111221111211122122111122222122121222111221111111111111111111111", "positions_angstrom": [[8.92, 5.338, 11.59], [8.981, 5.236, 9.958], [5.92, 9.08, 10.097], [1.648, 9.165, 5.657], [3.771, 7.743, 5.279], [7.476, 1.032, 5.92], [0.47, 3.868, 13.129], [8.667, 5.42, 8.333], [4.768, 5.062, 14.622], [8.028, 2.156, 15.065], [5.806, 3.895, 10.837], [5.131, 8.196, 6.066], [9.932, 9.134, 12.17], [7.151, 5.95, 8.213], [3.136, 3.356, 7.222], [7.14, 10.383, 13.105], [9.757, 3.975, 6.31], [9.801, 7.15, 19.986], [4.71, 3.02, 7.194], [3.463, 2.821, 10.909], [1.815, 4.251, 9.438], [0.182, 9.459, 6.273], [2.316, 7.725, 5.975], [6.136, 0.165, 7.942], [9.752, 8.157, 5.935], [8.655, 4.036, 7.499], [6.038, 0.501, 6.382], [4.318, 8.532, 12.232], [9.465, 2.635, 5.505], [2.385, 4.05, 10.965], [4.958, 1.707, 6.256], [1.26, 6.576, 5.556], [10.224, 6.617, 6.12], [4.908, 8.046, 10.856], [1.349, 3.254, 11.959], [4.917, 2.66, 10.299], [3.364, 4.322, 15.114], [5.891, 5.716, 7.224], [1.317, 1.88, 8.524], [0.708, 3.971, 7.028], [6.215, 0.093, 9.625], [5.903, 5.251, 11.706], [0.189, 0.71, 8.682], [9.818, 6.382, 7.692], [9.39, 1.139, 12.349], [0.458, 9.828, 7.849], [9.933, 0.17, 5.557], [5.16, 1.044, 10.492], [9.016, 1.282, 6.273], [9.526, 4.085, 12.444], [6.062, 6.858, 6.05], [0.064, 0.307, 10.217], [9.345, 1.273, 7.894], [4.539, 5.926, 8.116], [3.582, 7.801, 9.902], [2.402, 7.455, 7.585], [7.43, 5.405, 12.173], [9.585, 5.311, 5.382], [0.099, 0.11, 11.836], [2.844, 5.442, 11.488], [4.741, 8.423, 7.637], [5.619, 6.596, 10.892], [9.592, 7.903, 13.16], [5.104, 2.772, 8.738], [7.805, 0.967, 12.076], [5.697, 9.625, 5.559], [1.774, 3.389, 8.093], [9.741, 6.647, 12.122], [5.662, 4.224, 6.624], [5.009, 5.066, 13.047], [3.788, 7.325, 8.392], [7.563, 0.6, 10.485], [4.424, 4.536, 23.281], [7.924, 9.789, 23.299], [6.173, 1.872, 22.185], [7.924, 0.757, 21.907], [4.692, 6.834, 18.01], [8.095, 7.919, 13.791], [6.175, 8.494, 23.669], [4.424, 3.283, 21.696], [7.927, 8.538, 21.714], [5.573, 9.195, 14.892], [7.972, 3.713, 17.646], [6.171, 5.684, 23.714], [6.17, 0.438, 23.721], [0.631, 10.408, 15.467], [2.339, 1.832, 16.42], [1.229, 8.556, 15.952], [2.736, 0.491, 18.359], [4.417, 8.189, 16.119], [2.99, 9.172, 17.343], [4.424, 0.756, 21.899], [9.488, 6.124, 18.17], [1.187, 5.04, 15.773], [4.423, 9.791, 23.296], [0.923, 0.757, 21.9], [0.923, 4.538, 23.287], [0.844, 3.463, 19.648], [4.426, 8.536, 21.713], [4.15, 2.78, 16.303], [7.922, 4.536, 23.285], [10.12, 2.102, 16.948], [2.673, 0.44, 23.717], [5.723, 9.193, 17.736], [7.604, 6.556, 17.839], [2.718, 4.556, 19.964], [2.675, 7.126, 22.194], [9.67, 3.244, 23.66], [6.185, 2.17, 20.078], [2.199, 6.603, 16.533], [4.433, 3.18, 19.549], [2.869, 5.792, 18.426], [9.676, 8.497, 23.67], [4.423, 8.473, 19.539], [6.097, 7.389, 20.078], [2.517, 2.092, 19.811], [7.924, 6.012, 21.901], [9.673, 1.875, 22.189], [9.687, 2.134, 20.01], [9.675, 7.128, 22.195], [2.675, 5.685, 23.714], [0.078, 7.954, 17.669], [8.427, 9.49, 18.817], [9.946, 5.607, 16.281], [2.824, 7.297, 19.841], [2.675, 3.245, 23.652], [0.919, 3.284, 21.703], [9.674, 0.44, 23.721], [2.674, 1.874, 22.183], [7.923, 3.285, 21.7], [4.449, 1.769, 17.978], [9.673, 5.685, 23.715], [0.925, 6.009, 21.9], [0.913, 10.451, 18.768], [0.924, 8.535, 21.713], [7.933, 3.143, 19.618], [0.923, 9.791, 23.296], [6.174, 7.127, 22.193], [6.172, 3.242, 23.654], [10.212, 9.009, 19.372], [7.401, 1.207, 17.727], [0.565, 2.966, 14.569], [4.425, 6.01, 21.896], [2.674, 8.497, 23.667], [3.802, 0.096, 13.128], [5.879, 3.929, 15.202], [1.036, 5.24, 13.78], [2.906, 8.573, 14.826], [7.236, 9.273, 14.462], [0.726, 1.588, 15.693], [6.502, 2.473, 14.286], [6.158, 4.618, 19.516], [1.527, 0.179, 12.497], [0.222, 7.849, 14.339], [7.31, 9.926, 17.579], [4.128, 4.256, 17.765], [8.048, 9.69, 15.971], [3.805, 10.251, 19.744], [6.936, 2.309, 12.602], [4.97, 6.46, 15.315], [8.386, 2.302, 16.761], [2.144, 7.361, 12.501], [5.052, 1.61, 14.809], [1.28, 4.505, 17.862], [6.229, 6.199, 18.792], [9.601, 4.587, 19.504]]}, "structure_after_r2SCAN": {"cell_angstrom": [10.5, 10.5, 29.0], "elements": "Si O O O O O Si Si Si O O Si O O O O Si O Si O O Si Si O O O Si O O Si O O Si Si O Si O Si O O Si Si Si O O O O O Si O O O O O O O O O Si O O O Si O Si O Si O O O Si O Hf Hf Hf O O O O O O O O O O O O Hf Hf Hf O O Hf Hf Hf O Hf Hf O Hf Hf O O O O O Hf O O O Hf Hf O Hf O O O Hf O Hf O O O O O O O O Hf O O O O O O Hf Hf Hf O Hf O O O O Sr O O O Ge Ge Ge O O O Ge O O O O O Ge Sr O O Ge O", "tags": "1110001011101001010110000001010001111000110010010101001010110110100101012222112221122111111211222121212111221111211122122111122222122121222111221111111111111111111111", "positions_angstrom": [[8.928, 5.376, 11.557], [8.984, 5.257, 9.938], [5.956, 9.133, 10.091], [1.648, 9.165, 5.657], [3.771, 7.743, 5.279], [7.476, 1.032, 5.92], [0.475, 3.887, 12.998], [8.667, 5.42, 8.333], [4.738, 5.124, 14.429], [8.055, 2.26, 14.902], [5.967, 3.972, 10.684], [5.131, 8.196, 6.066], [9.924, 9.174, 12.155], [7.151, 5.95, 8.213], [3.136, 3.356, 7.222], [7.168, 10.422, 12.962], [9.757, 3.975, 6.31], [9.684, 7.245, 19.768], [4.71, 3.02, 7.194], [3.61, 2.962, 10.997], [1.888, 4.26, 9.417], [0.182, 9.459, 6.273], [2.316, 7.725, 5.975], [6.136, 0.165, 7.942], [9.752, 8.157, 5.935], [8.655, 4.036, 7.499], [6.038, 0.501, 6.382], [4.353, 8.566, 12.201], [9.465, 2.635, 5.505], [2.445, 4.114, 10.947], [4.958, 1.707, 6.256], [1.26, 6.576, 5.556], [10.224, 6.617, 6.12], [4.946, 8.089, 10.828], [1.387, 3.262, 11.862], [5.016, 2.722, 10.303], [3.338, 4.393, 14.915], [5.891, 5.716, 7.224], [1.317, 1.88, 8.524], [0.708, 3.971, 7.028], [6.247, 0.139, 9.608], [5.972, 5.297, 11.601], [0.189, 0.71, 8.682], [9.818, 6.382, 7.692], [9.424, 1.191, 12.307], [0.458, 9.828, 7.849], [9.933, 0.17, 5.557], [5.213, 1.096, 10.509], [9.016, 1.282, 6.273], [9.529, 4.079, 12.324], [6.062, 6.858, 6.05], [0.061, 0.29, 10.201], [9.345, 1.273, 7.894], [4.539, 5.926, 8.116], [3.607, 7.838, 9.893], [2.402, 7.455, 7.585], [7.457, 5.466, 12.181], [9.585, 5.311, 5.382], [0.107, 0.13, 11.814], [2.801, 5.544, 11.443], [4.741, 8.423, 7.637], [5.686, 6.656, 10.82], [9.586, 7.931, 13.124], [5.104, 2.772, 8.738], [7.846, 1.032, 11.985], [5.697, 9.625, 5.559], [1.774, 3.389, 8.093], [9.731, 6.693, 12.073], [5.662, 4.224, 6.624], [5.002, 5.018, 12.861], [3.788, 7.325, 8.392], [7.62, 0.664, 10.394], [4.33, 4.634, 23.027], [7.83, 9.886, 23.045], [6.08, 1.969, 21.93], [7.83, 0.854, 21.652], [4.629, 6.915, 17.761], [8.101, 7.974, 13.772], [6.082, 8.592, 23.414], [4.331, 3.381, 21.442], [7.834, 8.636, 21.459], [5.574, 9.289, 14.74], [7.951, 3.863, 17.416], [6.078, 5.781, 23.459], [6.077, 0.535, 23.466], [0.537, 10.47, 15.317], [2.35, 1.834, 16.179], [1.215, 8.663, 15.852], [2.712, 0.583, 18.142], [4.399, 8.263, 15.923], [3.002, 9.217, 17.213], [4.33, 0.853, 21.645], [9.389, 6.238, 17.96], [1.117, 5.157, 15.581], [4.33, 9.888, 23.042], [0.83, 0.855, 21.645], [0.83, 4.635, 23.032], [0.76, 3.524, 19.379], [4.332, 8.633, 21.458], [4.127, 2.862, 16.1], [7.829, 4.634, 23.03], [10.135, 2.202, 16.815], [2.58, 0.538, 23.463], [5.711, 9.31, 17.561], [7.521, 6.692, 17.594], [2.619, 4.645, 19.728], [2.582, 7.224, 21.939], [9.577, 3.342, 23.405], [6.096, 2.261, 19.838], [2.163, 6.701, 16.328], [4.363, 3.272, 19.317], [2.806, 5.863, 18.19], [9.583, 8.594, 23.415], [4.334, 8.575, 19.285], [6.006, 7.478, 19.835], [2.451, 2.167, 19.571], [7.831, 6.109, 21.647], [9.579, 1.972, 21.934], [9.6, 2.217, 19.768], [9.582, 7.225, 21.94], [2.582, 5.782, 23.46], [0.06, 8.024, 17.519], [8.427, 9.617, 18.659], [9.888, 5.721, 16.093], [2.738, 7.383, 19.595], [2.581, 3.342, 23.397], [0.826, 3.382, 21.448], [9.581, 0.537, 23.466], [2.58, 1.971, 21.928], [7.83, 3.382, 21.445], [4.412, 1.86, 17.765], [9.58, 5.782, 23.46], [0.832, 6.107, 21.646], [0.883, 10.51, 18.483], [0.831, 8.632, 21.458], [7.842, 3.2, 19.364], [0.83, 9.889, 23.041], [6.081, 7.224, 21.938], [6.079, 3.34, 23.399], [10.205, 9.099, 19.217], [7.417, 1.364, 17.606], [0.543, 3.02, 14.432], [4.332, 6.107, 21.641], [2.58, 8.594, 23.412], [3.85, 0.176, 13.023], [5.869, 4.032, 15.049], [1.005, 5.285, 13.594], [2.887, 8.728, 14.69], [7.244, 9.371, 14.357], [0.703, 1.641, 15.538], [6.52, 2.589, 14.151], [6.102, 4.715, 19.273], [1.55, 0.184, 12.438], [0.238, 7.857, 14.272], [7.288, 10.07, 17.451], [4.096, 4.351, 17.549], [8.031, 9.87, 15.844], [3.768, 10.361, 19.532], [6.969, 2.372, 12.475], [4.917, 6.558, 15.043], [8.407, 2.427, 16.591], [2.125, 7.506, 12.39], [5.097, 1.689, 14.662], [1.298, 4.485, 17.57], [6.159, 6.299, 18.55], [9.575, 4.676, 19.238]]}, "run_times": ["melt and quench of 2 cells with the learned potential PET-MAD, 64 runs (166 atoms): 2,012 to 7,295 s each on 4 vCPUs (AMD EPYC, Intel Xeon).", "r²SCAN relaxation, 128 runs (166 atoms): 103 to 1,021 s each on 16 vCPUs (AMD EPYC, Intel Xeon).", "HSE06 single point, 4 runs (166 atoms): 735 to 802 s each on 16 vCPUs (AMD EPYC, Intel Xeon)."]}